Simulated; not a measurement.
{"formula": "Cu2GeS3", "space_group": "Cc", "property": "the elastic constants, and the bulk, shear and Young's moduli", "method": {"name": "small strains, starting from the crystal as relaxed in rev-vdW-DF2", "program": "VASP 6.6.1", "run_in": "rev-vdW-DF2", "as_run": ["VASP strained the relaxed crystal, in rev-vdW-DF2."], "in_general": "The cell is strained slightly along each independent direction, its atoms are relaxed, and the elastic constants are read from the stresses, in the ground state's own method and magnetic order. The moduli are Hill's means for a dense polycrystal at 0 K. They say how a perfect crystal gives at first, and nothing of when it yields or breaks. Our DFT code, VASP or ABINIT gives the forces and stresses, and our own scripts fit the constants to them. Outside our DFT code they also relax the atoms, and they correct VASP's stress for its cutoff."}, "notes": ["VASP strained the relaxed crystal, in rev-vdW-DF2."], "values": {"bulk_modulus_in_GPa": 76, "shear_modulus_in_GPa": 33, "Young's_modulus_in_GPa": 85}, "structure": {"cell": {"a": 6.458, "b": 11.263, "c": 6.496, "beta": 109.12}, "sites": [["Cu", "4a", 0, 0.084, 0], ["Cu", "4a", 0.0075, 0.252, 0.4995], ["Ge", "4a", 0.0218, 0.4124, 0.0181], ["S", "4a", 0.3802, 0.0832, 0.1312], ["S", "4a", 0.3831, 0.2484, 0.6276], ["S", "4a", 0.3885, 0.415, 0.126]], "relaxed_in": "rev-vdW-DF2", "starting_structure": "a calculated one from the Materials Project"}, "notes_on_the_results": {"notes": ["Elastic constants in GPa (atoms relaxed under strains of about 1%, x along a and y in the plane of a and b): C₁₁ = 132, C₁₂ = 52.8, C₁₃ = 45.4, C₂₂ = 132, C₂₃ = 46.4, C₃₃ = 129, C₄₄ = 26.8, C₅₅ = 27.6, C₆₆ = 37.7, C₁₅ = 12.3, C₂₅ = −11.9, C₃₅ = 0.9, C₄₆ = −10.7.", "A polycrystal, by Hill's mean: bulk modulus 75.8 GPa, shear modulus 32.5 GPa, Young's modulus 85.4 GPa, Poisson's ratio 0.31."]}, "run_times": {"this_calculation": ["The learned potential PET-OMat, finite-difference Hessian to precondition DFT's relaxation, 8 runs (12 atoms): 8 to 10 s each on 4 vCPUs (AMD EPYC), summing to 73 s.", "VASP, rev-vdW-DF2 relaxation in a fixed cell for the elastic constants, 8 runs (12 atoms, 9×9×9 k-mesh): from 13 min (2 steps) to 40 min (3 steps) on 16 vCPUs, summing to 3.3 h.", "Together these used 53 vCPU-hours."]}}